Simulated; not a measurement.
{"formula": "BiIn2RuO8", "space_group": "Cmmm", "property": "refractive index and optical absorption", "method": {"name": "r²SCAN by independent particles, moved to HSE06's gap, without excitons, local fields, phonons or spin–orbit coupling", "program": "dft", "known_error": "We have no test on magnets, and in our tests on 54 other crystals with direct gaps over 1.2 eV, it missed the refractive index measured below the gap by 3% on average."}, "notes": ["Spin–orbit coupling, which is left out, may change the gap and this spectrum.", "The onsets share the error of HSE06's gap. In our one test on a magnet of a 4d or 5d metal HSE06's gap was about 2 eV wider than the measured one, and in 44 magnetic insulators of 3d metals it missed by 0.7 eV on average.", "The remaining notes are on the crystal's structure and ground state.", "The magnetic orders were compared without spin–orbit coupling, which is strong on Ru, and can change which is lowest.", "r²SCAN can choose the wrong magnetic order, or give one to a crystal that really has none."], "caution": "Some of these results are doubtful; see the notes after them.", "structure": {"cell": {"a": 6.729, "b": 6.881, "c": 6.532}, "sites": [["Bi", "2a", 0, 0, 0], ["In", "4l", 0, 0.5, 0.2555], ["Ru", "2d", 0, 0, 0.5], ["O", "4g", 0.3076, 0, 0], ["O", "4h", 0.2799, 0, 0.5], ["O", "8n", 0, 0.1855, 0.2711]], "relaxed_in": "r²SCAN", "starting_structure": "a calculated one from the Alexandria database"}, "values": {"refractive_index_at_long_wavelengths": 2.62, "electronic_permittivity": 6.84, "refractive_index_at_589_nm": 2.97, "refractive_index_at_589_nm_by_polarisation": {"along a": 3.14, "along b": 2.32, "along c": 3.34}, "birefringence_at_long_wavelengths": 0.614, "birefringence_at_589_nm": 1.032, "abbe_number": null, "onset_of_direct_absorption_at_1_per_μm_eV": 1.82, "onset_above_band_gap_eV": 0.32, "onset_of_direct_absorption_at_10_per_μm_eV": 2.48, "direct_absorption_at_589_nm_per_μm": 2.5, "efficiency_of_an_ideal_solar_cell_0.5_μm_thick_by_direct_absorption_percent": 22.0}, "ground_state": {"method": "r²SCAN", "program": "dft", "energy_above_hull_meV_per_atom": 42, "magnetic_order": "antiferromagnetic"}, "notes_on_the_results": {"notes": ["Every transition is moved up by 1.30 eV, which makes the least direct gap 1.57 eV, as in HSE06. The band gap in HSE06 is 1.51 eV, and without phonons nothing is absorbed between the two.", "The transition across r²SCAN's least direct gap is forbidden or nearly so: its Kane energy 2|p|²/m is under 0.01 eV. No transition at that point up to 3.0 eV higher has a mean Kane energy of 1 eV.", "Some polarisation reaches 1 per μm at 1.60 eV, but from 1.61 to 1.79 eV none does, and only at 1.87 eV do they all. By axis, it is first reached at 1.80 eV along a, 1.60 eV along b and 1.84 eV along c. In between, the strongest absorption falls back to 0.27 per μm, at 1.73 eV.", "Up to 9 eV, the mean ε₂, smoothed by 0.1 eV, has peaks of 0.88 at 2.0 eV, 3.8 at 2.6 eV, 11 at 3.5 eV and 4.4 at 6.6 eV.", "Light of 589 nm lies above the direct gap, so the index there is the real part of a complex one, which we haven't tested and which can change fast with the wavelength. The mean index rises by 0.1570 from 656 to 486 nm, for an Abbe number of 12.5, which doesn't count, since the crystal absorbs at or near those wavelengths.", "Sunlight (AM1.5G) offers 28.7 mA/cm² above the band gap of 1.51 eV, of which a film 500 nm thick on a mirror, with no reflection at its front, absorbs 19.9 by direct transitions. With only the radiative loss of a perfect absorber with that gap, a film's efficiency would be 22.0%. That is as uncertain as the absorption near the edge.", "The shift exceeds the gap that it corrects, so the strength of the absorption near the edge is uncertain. Where that absorption is strong, the index is uncertain too, even at long wavelengths. In a magnet one shift for all transitions is crude, and those within an ion's own shell, which colour many such crystals, are missing. With Bi, spin–orbit coupling could lower the edge by anything from almost nothing to about 1.2 eV, and no value from this spectrum is corrected for that. If p, d or f levels of Bi form a band edge, spin–orbit coupling mixes them, which can brighten a weak or forbidden transition, though not one that parity forbids, and can shrink the spread between polarisations.", "The order of its spins splits polarisations that the given structure makes alike, so the spread of the onsets is unsure, and the birefringence may owe something to that order.", "A weaker band lies below the main absorption, and the onset at 1 per μm may be either's.", "HSE06 can hold up moments and open a false gap in a compound of a 4d or 5d metal that is really a metal, as many ruthenates and molybdates are.", "The remaining notes are on the crystal's structure and ground state.", "Without a U, the gap in r²SCAN of a compound with moments on an open d shell can be several times too narrow."]}, "run_times": {"this_property": ["HSE06 single point with band energies (24 atoms, 30 k-points, bands at 5 k-points, spin-polarised): 91 s on 16 vCPUs (AMD EPYC).", "r²SCAN single point with independent-particle optics (24 atoms, 288 k-points, 72-point k-mesh for the optics, 183 bands, k·p interpolation between the k-points, spin-polarised): 88 s on 16 vCPUs (AMD EPYC).", "r²SCAN single point with independent-particle optics (24 atoms, 288 k-points, 1 k-point for the optics, 38 empty bands, spin-polarised): 68 s on 16 vCPUs (AMD EPYC).", "Together these used 66 vCPU-minutes."]}}